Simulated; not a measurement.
{"formula": "KEuGeS4", "space_group": "P2_1", "property": "relaxed structure and ground state", "method": {"name": "HSEsol", "program": "dft", "in_general": "The crystal is relaxed with density functional theory in a plane-wave PAW code, using HSEsol, a hybrid of PBEsol with a quarter of exact exchange at short range, with spin. DFT starts from a learned potential's guess (PET-MAD or PET-OMat) where that lies near the starting structure, and from the starting structure too where the guess goes far. A few collinear magnetic orders are tried wherever a moment survives, and the relaxation keeps the starting symmetry unless such an order lowers it. All this is at 0 K, for perfectly ordered crystals, without zero-point energy, spin–orbit coupling, a Hubbard U or long-range dispersion forces. Here r²SCAN relaxes each crystal first and searches its magnetic orders. HSEsol then relaxes it again on a coarser k-mesh, and its energy is corrected to the usual mesh by the change that r²SCAN shows between the two. In HSE06, where we tested it, that leaves an error of about 2 meV per atom in an insulator, and up to 20 in a metal. Where both functionals give a crystal no moments and a gap of over 0.15 eV, and r²SCAN shows that the coarser mesh displaces its structure, that is corrected in the same way.", "caveats": ["HSEsol keeps HSE06's screening length, which HSE06's authors chose partly by its agreement with 13 solids' measured band gaps, and this crystal may have been among them."]}, "notes": ["Eu's 4f electrons are in the valence. Functionals often place such levels poorly, and we haven't tested HSEsol on them."], "caution": "Some of these results are doubtful; see the notes after them.", "structure": {"cell": {"a": 6.539, "b": 6.652, "c": 8.579, "beta": 107.17}, "sites": [["K", "2a", 0.2364, 0, 0.4362], ["Eu", "2a", 0.2681, 0.9755, 0.9454], ["Ge", "2a", 0.2756, 0.5175, 0.1757], ["S", "2a", 0.0686, 0.5813, 0.9273], ["S", "2a", 0.0754, 0.5238, 0.3376], ["S", "2a", 0.4766, 0.2532, 0.7781], ["S", "2a", 0.4744, 0.2454, 0.2027]], "relaxed_in": "HSEsol", "starting_structure": "a measured one from the Crystallography Open Database", "before_relaxation": {"space_group": "P2_1", "cell": {"a": 6.51, "b": 6.649, "c": 8.603, "beta": 107.8}, "sites": [["K", "2a", 0.2329, 0, 0.4361], ["Eu", "2a", 0.2698, 0.9822, 0.9475], ["Ge", "2a", 0.2792, 0.5165, 0.1792], ["S", "2a", 0.0729, 0.5746, 0.927], ["S", "2a", 0.0792, 0.5187, 0.3411], ["S", "2a", 0.4741, 0.2554, 0.7753], ["S", "2a", 0.4843, 0.2459, 0.2084]]}}, "values": {"volume_Å3_per_atom": 25.46, "density_g_per_cm3": 3.65, "formation_energy_eV_per_atom": -1.228, "band_gap_eV": 0.97, "least_direct_gap_eV": 1.01, "magnetic_order": "ferromagnetic", "net_spin_moment_μB_per_formula_unit": 6.0, "largest_atomic_spin_moment_μB": 6.13}, "measured": ["Measured at 167 K: a = 6.510 Å, b = 6.649 Å, c = 8.603 Å and β = 107.80° (Evenson and Dorhout, Inorganic Chemistry, 2001; COD 4319635). The relaxed volume is 0.6% larger. In the measured cell, the relaxed fractional coordinates put every atom within 0.07 Å of its measured place."], "notes_on_the_results": {"notes": ["Relaxed KEuGeS₄: space group P2_1, 14 atoms in the primitive cell, 25.46 Å³ per atom, 3.65 g/cm³", "Neighbours: K has 8 S at 3.21 to 3.67 Å [1 more S at 4.35 Å]. Eu has 7 S at 2.80 to 2.91 Å. Ge has 4 S (1 at 2.17 and 3 at 2.20 Å) [GeS₄ tetrahedron, angles 101 to 116°]. S1 has 1 Ge at 2.20 Å, 2 Eu at 2.82 and 2.91 Å and 1 K at 3.21 Å. S2 has 1 Ge at 2.17 Å, 1 Eu at 2.80 Å and 3 K (1 at 3.21, 1 at 3.37 and 1 at 3.67 Å). S3 and S4 have 1 Ge at 2.20 Å, 2 Eu at 2.84 to 2.91 Å and 2 K at 3.31 to 3.55 Å. The shortest Eu–Ge distance is 3.41 Å and K–Ge 3.87 Å.", "Formation energy: −1.228 eV per atom, from bcc K (space group Im-3m), distorted bcc Eu (space group Cmme, antiferromagnetic in the lowest state that our search found in HSEsol), Ge (space group Fd-3m) and orthorhombic S₈ (space group Fddd).", "A moment of about 6 μB marks Eu as trivalent, or nearly so. The real trivalent ion has no moment in its ground state, since its orbital moment, which is left out here, cancels its spin. Functionals also tend to put its one empty majority-spin 4f level too low, which can make a gap far too narrow.", "Magnetism: ferromagnetic, with a net moment of 6.00 μB per formula unit (μ₀M = 0.392 T). The moments within atomic spheres, whose radii are about 0.4 of each atom's shortest bond and so grow with it, are Eu 6.13, S1 −0.04, S3 −0.04, S4 −0.04 μB. r²SCAN searched the magnetic orders from ten collinear starts, and its best with opposed spins was then relaxed in HSEsol too. In HSEsol that lies 0.0 meV per Eu above parallel spins, which is too little to rank them. r²SCAN ranked the orders without a gap, which changes the couplings, so an order that wasn't tried in HSEsol may lie lower. In r²SCAN itself, the best order with opposed spins lies 0.6 meV per Eu above parallel spins.", "HSEsol began from r²SCAN's result, and ran on a coarser k-mesh. r²SCAN makes this crystal a metal, unlike HSEsol, so it can't correct the energy for that mesh, which may leave it off by a few meV per atom.", "r²SCAN had relaxed the crystal to 26.49 Å³ per atom.", "The first relaxation, in r²SCAN, ended with no gap, so HSEsol was also started from the starting structure. That start ended within 4 meV per atom of the first, which is too near to rank them on these k-meshes. The first one's result is given.", "Band gap (HSEsol): 0.97 eV, indirect, from Γ to a point near k = (0, 0.29, 0.5). Both edges belong to the majority spin. The least direct gap within one spin is 1.01 eV, at a point near k = (0, 0, 0.33). Here k is in the reciprocal axes of the conventional cell. On this structure r²SCAN has no gap."], "on_the_method": {"caveats": ["A moment of about 6 μB marks Eu as trivalent, or nearly so. The real trivalent ion has no moment in its ground state, since its orbital moment, which is left out here, cancels its spin. Functionals also tend to put its one empty majority-spin 4f level too low, which can make a gap far too narrow."]}}, "run_times": {"this_calculation": ["r²SCAN single point, 4 runs (14 atoms, spin-polarised): from 51 s (24 k-points) to 1.9 min (36 k-points) on 4 vCPUs, summing to 5.3 min.", "r²SCAN single point, 37 runs (spin-polarised): from 24 s (14 atoms, 90 k-points, light settings) to 5.7 min (28 atoms, 48 k-points, light settings) on 16 vCPUs, summing to 57 min.", "r²SCAN relaxation (14 atoms, 96 k-points, spin-polarised, 6 steps): 2.5 min on 16 vCPUs (AMD EPYC).", "r²SCAN+U single point, 4 runs (14 atoms, 24 k-points, spin-polarised): 44 s to 2.0 min each on 4 vCPUs, summing to 5.4 min.", "r²SCAN+U single point, 34 runs (spin-polarised): from 33 s (28 atoms, 48 k-points, light settings) to 9.7 min (28 atoms, 120 k-points) on 16 vCPUs, summing to 59 min.", "r²SCAN+U search for the lowest filling of the orbitals, 2 runs (14 atoms, 12 k-points, spin-polarised, light settings): 95 s to 2.8 min each on 4 vCPUs.", "r²SCAN+U search for the lowest filling of the orbitals, 2 runs (28 atoms, 9 k-points, spin-polarised, light settings): 52 to 57 s each on 16 vCPUs (AMD EPYC).", "HSEsol single point, 4 runs (14 atoms, 36 k-points, spin-polarised): 12 to 15 min each on 16 vCPUs, summing to 56 min.", "HSEsol single point, 4 runs (28 atoms, 18 k-points, spin-polarised): 19 to 40 min each on 32 vCPUs, summing to 1.9 h.", "PBEsol+U single point, 10 runs (spin-polarised): from 15 s (14 atoms, 12 k-points) to 1.7 min (28 atoms, 9 k-points) on 4 vCPUs, summing to 7.2 min.", "PBEsol+U search for the lowest filling of the orbitals, 5 runs (spin-polarised, light settings): from 1.8 min (14 atoms, 12 k-points) to 22 min (28 atoms, 9 k-points) on 4 vCPUs, summing to 40 min.", "HSEsol relaxation, 2 runs (14 atoms, 36 k-points, spin-polarised, 6 steps): 53 to 76 min each on 16 vCPUs (AMD EPYC).", "HSEsol relaxation, 2 runs (28 atoms, 18 k-points, spin-polarised, 6 steps): 92 min to 2.1 h each on 32 vCPUs (AMD EPYC).", "r²SCAN single point with band energies, 3 runs (14 atoms, 240 k-points, spin-polarised): from 2.6 min (bands at 39 k-points) to 3.5 min (bands at 29 k-points) on 16 vCPUs, summing to 9.5 min.", "HSEsol single point with band energies, 2 runs (14 atoms, 54 k-points, bands at 5 k-points, spin-polarised): 8.2 to 9.7 min each on 32 vCPUs.", "Together these used 274 vCPU-hours."]}}